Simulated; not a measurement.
{"formula": "HoCo2Ge2", "space_group": "I4/mmm", "property": "plasma frequency and Fermi velocity", "method": {"name": "r²SCAN", "program": "Our DFT code and BoltzTraP2 26.3.1", "known_error": "In our tests on 28 metals, its plasma frequencies missed the measured ones by 13% in the median and were mostly too high, most of all in the magnets Fe and FeSn, at 1.7 and 2.6 times the measured."}, "notes": ["BoltzTraP2 interpolated the bands from 620 irreducible k-points. The sums over the Fermi surface are at 300 K, without spin–orbit coupling, averaged over magnetic domains. The plasma frequency is Drude's, unscreened. All electrons are taken to have one mean free path λ, which isn't calculated. Correlations that make electrons heavier are left out.", "These are the figures of the magnetic order that is given, and can change much with that order.", "The remaining notes are on the crystal's structure and ground state.", "Ho is calculated as trivalent, with its 4f electrons held in the core, so their moment and levels are left out. Its PAW file is pslibrary's, regenerated with an added f projector that was set by agreement with VASP.", "r²SCAN can give a metal moments that are too large, or that the real one lacks, and can choose the wrong order."], "caution": "The crystal's structure or ground state is in some doubt; see the notes after the results.", "values": {"plasma_frequency_eV": 3.54, "rms_fermi_velocity_1e5_m_per_s": 3.95, "resistivity_times_mean_free_path_1e-16_ohm_m2": 16.3, "lowest_plasma_frequency_eV": 3.17, "highest_plasma_frequency_eV": 4.2, "resistivity_times_mean_free_path_along_best_axis_1e-16_ohm_m2": 12.4, "resistivity_times_mean_free_path_along_worst_axis_1e-16_ohm_m2": 19.3}, "structure": {"cell": {"a": 3.984, "c": 9.814}, "sites": [["Ho", "2a", 0, 0, 0], ["Co", "4d", 0, 0.5, 0.25], ["Ge", "4e", 0, 0, 0.3703]], "relaxed_in": "r²SCAN", "starting_structure": "a calculated one from the Materials Project"}, "ground_state": {"method": "r²SCAN", "program": "our DFT code", "energy_above_hull_meV_per_atom": 0, "magnetic_order_without_4f_moments": "antiferromagnetic"}, "notes_on_the_results": {"notes": ["The plasma frequency is 3.17 eV in the ab plane and 4.20 along c, with a root mean square of 3.54. On their own k-mesh, these sums have 0.48 states per eV and atom at the Fermi level.", "The resistivity times λ is 19.3 × 10⁻¹⁶ Ω m² in the ab plane and 12.4 along c, with a harmonic mean of 16.3.", "The remaining notes are on the crystal's structure and ground state.", "In its magnetic order, a distortion strains the crystal by up to 1.1%, which is averaged out in the structure that is given."]}, "run_times": {"this_property": ["Our DFT code, r²SCAN single point with band energies, 5 runs (10 atoms, 600 k-points, spin-polarised): from 23 s (bands at 98 k-points) to 49 s (bands at 320 k-points) on 16 vCPUs, summing to 3.3 min.", "BoltzTraP2, band interpolation and Boltzmann transport, 3 runs (10 atoms): from 5 s (12 bands, 98 irreducible k-points) to 11 s (12 bands, 620 irreducible k-points) on 4 vCPUs (Intel Xeon), summing to 21 s.", "Together these used 54 vCPU-minutes."]}}